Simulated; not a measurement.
{"material": "amorphous Ge₁₁Te₈₉", "family": "selector and phase-change alloys", "design": {"base": "Te", "second": "Ge", "second_percent": 11, "third": null, "third_percent": 0, "fourth": null, "fourth_percent": 0}, "nominal_atomic_percent": {"Ge": 11.0, "Te": 89.0}, "method": "One cell of this glass, which learned potentials quenched from the melt and DFT then relaxed. One cell's values scatter about the glass's. The melts were cooled under a load, which was chosen to bring six trial glasses near their measured densities. So fast a quench leaves more disorder than a real glass has, and the composition may really crystallise or unmix. VASP then calculated the cells in r²SCAN+rVV10 at one k-point, without spin. A cell counts as relaxed if no force is over 0.15 eV/Å. A learned potential proposes how the ions follow a strain or a field, and directions in which it slides are pinned. That can leave one cell's modulus a fifth too high. The moduli are Voigt's averages, an upper bound. Neighbours are counted within 0.4 Å of the sum of their covalent radii but not across four-membered rings, and their means are over the atoms. The mean bond length averages each kind of bond's median. The formation energy is from the elements' crystals and molecules, whose runs had their own cutoff and k-meshes, with no correction. The electrons' responses are plain r²SCAN's. The spectrum is of independent electrons on a finer mesh, with the empty bands raised by HSE06's shift. Tauc's line is fitted where α is 100,000 to 400,000 per cm. The index is at 1550 nm, from that spectrum alone. The index leaves out the defects' absorption, below the Tauc gap or under 0.25 eV in r²SCAN. A nearly gapless cell's index can be a fifth from the others'.", "check_against_measurements": {"summary": "Against measurements on chalcogenide films and glasses, this method's mean error, and its root-mean-square error in a change, were: density 3% low and 4% (32 cases, and 1 with no value); Young's modulus 14% low and 20% (32 cases); index 7% high and 11% (18 cases); dielectric constant κ 4% high and 24% (8 cases, and 2 with no value); Tauc gap 22% low and 29% (27 cases). Over amorphous materials of all sorts, they were 1% high and 2% for 50 bond lengths, and 1% high and 13% for 53 coordination numbers. Between like materials the Tauc gap did no better than predicting no change. There were too few cases to judge dielectric constant κ. No formation energy or thermal conductivity was compared.", "properties": {"density": {"bar": "met", "least_change_taken_as_resolved": "10%"}, "Young's modulus": {"bar": "missed, with an error in a change of 20%, against a bar of 13% and 44% for predicting no change", "least_change_taken_as_resolved": "22%"}, "refractive index": {"bar": "missed, with an error in a change of 11%, against a bar of 3.5% and 22% for predicting no change", "least_change_taken_as_resolved": "13%"}, "mean bond length": {"bar": "missed, with an error in a change of 2.7% among films, against a bar of 2% and 22% for predicting no change", "least_change_taken_as_resolved": "4%"}, "mean coordination number": {"bar": "missed, with an error in a change of 13% (15% among films), against a bar of 10% and 69% for predicting no change", "least_change_taken_as_resolved": "17%"}}, "failed": {"Tauc gap, between like materials": "an error in a change of 29%, against a bar of 9% and 24% for predicting no change"}}, "atoms_in_the_cell": {"Ge": 11, "Te": 89}, "density_g_per_cm3": 5.661, "youngs_modulus_gpa": 18.567, "mean_coordination": 2.38, "mean_bond_length_angstrom": 2.784, "formation_energy_ev_per_atom": 0.109, "refractive_index": 5.021, "tauc_gap_ev": 0.404, "bulk_modulus_gpa": 15.841, "shear_modulus_gpa": 7.116, "hse06_gap_between_levels_at_gamma_ev": 0.263, "failures": ["It gave no response to a field. Its gap in r²SCAN is under 0.25 eV, which is too narrow for a finite field."], "structure_from_the_learned_potential": {"cubic_cell_side_angstrom": 15.161, "positions_angstrom": {"Ge": [[6.973, 11.373, 14.521], [3.696, 4.888, 13.395], [0.6, 6.787, 8.711], [12.949, 1.983, 1.167], [4.508, 3.425, 6.643], [6.643, 6.699, 4.806], [1.602, 11.471, 8.602], [8.044, 4.772, 13.296], [14.756, 7.118, 1.155], [3.414, 14.825, 6.605], [9.715, 1.117, 14.399]], "Te": [[4.739, 5.829, 7.544], [11.098, 3.418, 2.353], [6.025, 3.49, 10.567], [12.275, 13.491, 12.373], [10.724, 3.03, 6.892], [7.016, 9.998, 5.594], [14.418, 4.49, 9.079], [8.0, 6.082, 7.093], [2.53, 13.836, 9.046], [1.213, 3.734, 0.893], [4.399, 8.534, 13.686], [7.666, 8.202, 9.429], [6.547, 6.386, 1.117], [0.573, 11.262, 6.163], [12.745, 12.685, 3.579], [13.962, 9.196, 13.454], [4.835, 0.752, 3.791], [1.895, 4.092, 11.679], [0.374, 14.51, 14.929], [4.333, 2.713, 14.634], [11.685, 9.676, 1.822], [10.756, 6.345, 6.524], [5.636, 5.941, 11.981], [10.696, 14.761, 9.018], [0.342, 0.32, 10.823], [9.214, 0.838, 11.865], [0.152, 5.238, 3.042], [3.023, 2.256, 8.507], [3.605, 9.719, 8.84], [14.141, 8.791, 8.162], [12.711, 12.853, 9.647], [12.043, 6.955, 1.374], [12.681, 11.827, 6.212], [10.279, 9.013, 9.565], [1.921, 13.29, 4.83], [12.704, 3.305, 4.98], [13.095, 0.982, 12.112], [8.762, 7.121, 14.434], [8.803, 7.515, 3.24], [14.877, 9.325, 2.803], [3.037, 15.155, 1.627], [3.208, 8.863, 5.564], [6.898, 3.723, 1.721], [1.713, 6.364, 6.274], [11.742, 14.931, 0.253], [10.988, 10.765, 14.515], [4.839, 12.893, 13.988], [2.872, 6.656, 15.111], [15.007, 10.636, 10.351], [8.045, 12.588, 11.589], [11.621, 6.97, 13.383], [6.619, 1.681, 12.825], [4.692, 11.418, 4.932], [4.038, 10.883, 11.532], [3.841, 12.516, 1.445], [15.001, 11.981, 1.223], [1.22, 10.598, 14.338], [8.948, 4.863, 10.679], [6.805, 2.166, 6.513], [7.706, 9.939, 12.469], [10.449, 3.598, 14.588], [6.808, 13.5, 3.178], [1.966, 7.367, 10.938], [12.787, 0.306, 4.475], [2.327, 1.493, 12.722], [11.303, 6.488, 10.556], [9.805, 14.993, 5.919], [9.77, 12.155, 5.831], [5.839, 13.505, 6.869], [9.102, 12.018, 8.693], [14.011, 3.619, 14.577], [14.826, 1.032, 2.722], [14.218, 7.019, 5.583], [8.945, 0.088, 3.226], [10.638, 8.735, 5.128], [12.112, 2.035, 9.215], [7.842, 4.209, 4.358], [1.06, 13.095, 12.602], [7.462, 0.356, 0.306], [9.14, 12.708, 0.201], [6.46, 10.919, 8.412], [2.471, 8.892, 2.897], [3.258, 3.11, 4.373], [5.334, 13.272, 10.718], [6.441, 0.473, 8.796], [5.88, 9.629, 1.045], [0.669, 3.021, 7.216], [14.947, 6.699, 12.51], [8.021, 10.314, 2.875]]}}, "structure_relaxed_by_dft": {"cubic_cell_side_angstrom": 15.277, "positions_angstrom": {"Ge": [[6.789, 11.342, 14.538], [3.716, 4.826, 13.56], [0.765, 6.735, 8.564], [12.9, 1.998, 1.203], [4.695, 3.563, 6.663], [6.747, 7.661, 4.643], [1.564, 11.434, 8.791], [8.111, 4.647, 13.35], [14.867, 7.266, 1.116], [3.408, 14.802, 6.608], [9.718, 1.056, 14.304]], "Te": [[4.498, 5.925, 7.711], [11.3, 3.531, 2.647], [6.056, 3.93, 10.509], [12.312, 13.316, 12.432], [11.053, 3.226, 7.104], [7.312, 10.319, 5.308], [14.783, 4.408, 9.023], [7.868, 6.694, 7.043], [2.492, 13.845, 9.134], [1.0, 3.739, 0.601], [4.438, 8.54, 14.231], [7.493, 8.478, 9.418], [6.42, 5.639, 1.146], [0.608, 11.212, 6.292], [13.013, 12.86, 3.838], [13.906, 8.862, 13.293], [4.661, 0.778, 4.12], [2.1, 3.927, 11.699], [0.515, 14.512, 15.13], [4.257, 2.686, 14.936], [11.948, 9.756, 1.38], [10.645, 6.83, 6.747], [5.635, 6.119, 12.328], [10.964, 14.912, 9.121], [0.274, 0.254, 11.036], [8.983, 0.76, 11.743], [0.231, 5.228, 2.83], [3.239, 2.053, 8.312], [3.676, 9.817, 8.992], [14.34, 8.653, 7.887], [12.88, 12.807, 9.729], [12.172, 6.998, 1.376], [12.886, 11.93, 6.443], [10.133, 9.255, 9.766], [1.89, 13.263, 4.894], [12.872, 3.572, 4.977], [13.113, 0.702, 12.328], [8.523, 6.789, 14.995], [9.051, 7.589, 3.199], [15.08, 9.29, 3.041], [2.894, 15.044, 1.711], [3.453, 9.213, 5.6], [7.404, 3.316, 2.265], [2.021, 6.419, 6.24], [11.619, 15.071, 0.326], [10.24, 10.018, 14.292], [4.745, 12.952, 14.108], [2.765, 6.558, 0.008], [15.078, 10.514, 10.491], [8.055, 13.098, 11.826], [11.631, 7.032, 13.278], [6.511, 1.83, 12.99], [4.803, 11.6, 4.808], [4.094, 10.96, 11.665], [4.07, 12.508, 1.564], [15.243, 11.892, 1.419], [1.184, 10.584, 14.556], [8.722, 4.884, 10.678], [7.129, 2.609, 6.687], [7.716, 10.173, 12.39], [10.459, 3.517, 14.443], [7.132, 13.683, 3.074], [2.041, 7.28, 10.87], [12.99, 0.351, 4.607], [2.229, 1.384, 12.995], [11.419, 6.864, 10.459], [9.98, 15.209, 6.135], [9.99, 12.388, 6.079], [6.015, 13.93, 6.924], [9.019, 12.351, 8.902], [13.758, 3.616, 14.6], [14.87, 1.07, 2.672], [14.293, 7.078, 5.517], [9.325, 0.034, 3.335], [10.775, 8.912, 4.922], [12.399, 2.016, 9.277], [8.162, 4.435, 4.754], [0.965, 12.979, 12.862], [7.368, 0.55, 0.111], [9.099, 12.438, 15.267], [6.468, 11.326, 8.384], [2.552, 8.803, 3.018], [3.508, 3.305, 4.328], [5.175, 13.468, 10.805], [6.298, 0.526, 9.02], [6.03, 9.685, 1.174], [0.773, 2.874, 7.153], [15.166, 6.487, 12.401], [8.408, 11.117, 2.727]]}}, "run_times": ["melt and quench on a learned NEP in LAMMPS, and an anneal on PET-MAD-S 1.6, 6 runs (100 atoms): 949 to 1,029 s each on 4 vCPUs (AMD EPYC).", "r²SCAN+rVV10 relaxation in VASP, 6 runs (100 atoms): 738 to 3,631 s each on 16 vCPUs (AMD EPYC, Intel Xeon).", "a step, with no result, 4 runs: 70 to 111 s each on 16 vCPUs (AMD EPYC, Intel Xeon).", "r²SCAN+rVV10 elastic constants in VASP, 6 runs (100 atoms): 1,123 to 2,410 s each on 16 vCPUs (AMD EPYC, Intel Xeon).", "HSE06 levels in VASP, 4 runs (100 atoms): 155 to 273 s each on 16 vCPUs (AMD EPYC, Intel Xeon).", "r²SCAN optical spectrum in VASP, 4 runs (100 atoms): 601 to 811 s each on 16 vCPUs (AMD EPYC, Intel Xeon)."]}